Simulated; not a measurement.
{"formula": "BaLaPt10", "space_group": "Pmmm", "property": "optical response and colour of a metal", "method": {"name": "r²SCAN", "program": "dft", "known_error": "In our tests on 21 metals, its reflectance near 633 nm missed the measured one by 4 percentage points in the median, but by 19 to 28 in copper, TiN and AuAl₂, and in an earlier test by 38 in VN."}, "notes": ["The spectrum is that of independent particles, without local fields or spin–orbit coupling. The free electrons' damping isn't calculated, but taken as 0.1 eV. The transitions between bands are smeared by 0.1 eV, and their lifetimes, which would smooth peaks and dips, are left out.", "A reflectance is a flat surface's at normal incidence, and the colour is that of its mirror reflection in daylight. They and ε are means over polarisations. The film is free-standing and has that mean ε, and the sunlight is AM1.5G. The sphere is far smaller than the wavelength, and a value for a range is a mean over photon energy.", "r²SCAN misplaces the f levels of La, so the transitions from or to them are unreliable.", "The lowest plasmon is taken as the first energy at which ε₁ rises through zero with an ε₂ under 2, or under 5 if that zero is sharp."], "values": {"unscreened_plasma_energy_of_free_electrons_eV": 4.66, "least_unscreened_plasma_energy_over_polarisations_eV": 4.04, "polarisation_of_plasmon_and_onset": "along a", "lowest_plasmon_eV": null, "interband_onset_eV": null, "reflectance_percent": {"450 nm": 59, "550 nm": 64, "633 nm": 62, "650 nm": 62}, "permittivity_at_633_nm": {"ε1": -5.7, "ε2": 25}, "interband_ε2": {"0.5 eV": 73, "0.75 eV": 46, "1 eV": 42, "1.25 eV": 38, "1.5 eV": 30, "2 eV": 25, "3 eV": 13, "5 eV": 6.9}, "plasmonic_quality_−ε1/ε2_at_633_nm": 0.22, "colour_CIELAB": {"L*": 84, "a*": -2, "b*": 3, "C*": 3}, "sunlight_absorbed_by_an_opaque_piece_percent": 35, "daylight_through_a_10_nm_film_percent": 19, "width_of_hyperbolic_range_eV": 0.0, "absorption_of_a_small_sphere_in_water_um2_per_um3": {"400 to 700 nm": 14, "700 to 1350 nm": 4.1}, "mean_interband_ε2_from_800_to_2500_nm": 43}, "structure": {"cell": {"a": 4.357, "b": 5.503, "c": 9.524}, "sites": [["Ba", "1a", 0, 0, 0], ["La", "1g", 0, 0.5, 0.5], ["Pt", "1d", 0.5, 0, 0.5], ["Pt", "1f", 0.5, 0.5, 0], ["Pt", "2q", 0, 0, 0.3379], ["Pt", "2r", 0, 0.5, 0.1724], ["Pt", "4v", 0.5, 0.2532, 0.256]], "relaxed_in": "r²SCAN", "starting_structure": "a calculated one from the Alexandria database"}, "ground_state": {"method": "r²SCAN", "program": "dft", "energy_above_hull_meV_per_atom": 0, "magnetic_order": "none"}, "notes_on_the_results": {"notes": ["The free electrons' plasma energy is 4.66 eV (5.7 along a, 4.0 along b and 4.1 along c). The plasmon is given for light polarised along a, where the crystal conducts best. That polarisation's ε₁ first rises through zero at 6.62 eV, but with an ε₂ of 3.1 that is too damped to count as a plasmon. With such a loss a zero counts only if its width is under a fifth of its energy, and this one's width is 2.69 eV. That polarisation has no plasmon up to 24 eV.", "For light polarised along a, the ε₂ of the transitions between bands is already over 1 at 0.3 eV, the lowest energy that is looked at, so no onset is given.", "At 633 nm, by axis, ε is −18 + 26i along a, 0.15 + 25i along b and 0.91 + 26i along c. Depending on the polarisation, it reflects 73% along a, 57% along b and 57% along c, a contrast of 16 points.", "The absorption of a small sphere of it in water has no strong, clear peak between 0.5 and 5 eV, but rises to 75 μm² per μm³ by 5 eV. The sphere's plasmon needs ε₁ near −3.5 and a small ε₂.", "From 6.63 eV to 7.68 eV, ε₁ is negative for one polarisation and positive for another, and that is the widest of several such stretches. But to count as hyperbolic it has to be larger in size than ε₂ in both, and no such range is 0.05 eV wide. Within that stretch it comes nearest at 6.97 eV, where ε is 0.47 + 3.1i along a, −0.62 + 4.2i along b and −0.41 + 4.3i along c."]}, "run_times": {"this_property": ["r²SCAN single point with independent-particle optics (12 atoms, 240 k-points, 60-point k-mesh for the optics, 236 bands, k·p interpolation between the k-points): 3.2 min on 4 vCPUs (AMD EPYC)."]}}